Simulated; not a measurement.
{"formula": "YRuIn2", "space_group": "Cmcm", "property": "relaxed structure and formation energy", "method": {"name": "r²SCAN", "program": "dft", "known_error": "On alloys and other crystals with few anions or none in our tests, it missed measured formation enthalpies by 0.05 eV per atom and volumes by 1.5% on average. Its competing phases and elements may have used any of our builds. Put on one zero, their energies agreed within 0.13 meV per atom in nine of ten, but about one magnetic run in fifty ended in another state."}, "notes": ["A learned potential took the relaxation's first steps, and DFT finished it. No distortion of lower symmetry was looked for, except any that an order of spins or orbitals brings, so the crystal may be unstable against one.", "The hull is built from a list of measured and predicted phases of these elements, in the same method. Most of those were relaxed by a learned potential and then loosely by DFT, which in a few left the potential's cell as it was.", "In our tests the cohesive energies of 22 transition metals missed by 0.4 eV per atom on average, and a compound carries its elements' errors in proportion.", "The states at the Fermi level are averaged over about 0.1 eV.", "The formation energy is relative to hcp Y (ferromagnetic in r²SCAN, unlike the real metal; the moments lower that metal by about 40 meV per Y atom), hcp Ru and tetragonal In.", "Our list of phases has no other structure of this formula, so none was compared."], "structure": {"cell": {"a": 4.042, "b": 10.077, "c": 8.545}, "sites": [["Y", "4c", 0, 0.0701, 0.25], ["Ru", "4c", 0, 0.7798, 0.25], ["In", "8f", 0, 0.3538, 0.046]], "relaxed_in": "r²SCAN", "before_relaxation": {"source": "a calculated one from the Alexandria database", "space_group": "Cmcm", "cell": {"a": 4.081, "b": 10.204, "c": 8.514}, "sites": [["Y", "4c", 0, 0.0706, 0.25], ["Ru", "4c", 0, 0.7799, 0.25], ["In", "8f", 0, 0.3549, 0.0466]]}}, "values": {"formation_energy_eV_per_atom": -0.428, "energy_above_hull_meV_per_atom": 29, "cohesive_energy_eV_per_atom": 4.23, "band_gap_eV": 0.0, "states_at_fermi_level_per_eV_per_atom": 0.45, "unenhanced_sommerfeld_coefficient_mJ_per_K2_per_mol_of_atoms": 1.05, "density_g_per_cm3": 8.01, "volume_Å3_per_atom": 21.75, "magnetic_order": "none", "dimensions_of_bonding": 3, "is_polar": false, "nearest_neighbours_Å": {"Ru–In": 2.77, "Y–Ru": 2.92}, "neighbours": {"Y": "3 Ru (2 at 2.92 and 1 at 2.93 Å) and 10 In (4 at 3.33, 2 at 3.35 and 4 at 3.45 Å)", "Ru": "6 In (4 at 2.77 and 2 at 2.87 Å) and 3 Y (2 at 2.92 and 1 at 2.93 Å)", "In": "3 Ru (2 at 2.77 and 1 at 2.87 Å), 3 In (2 at 3.01 and 1 at 3.05 Å) and 5 Y (2 at 3.33, 1 at 3.35 and 2 at 3.45 Å)"}, "lowest_mixture_of_other_formulas": [{"formula": "Y3RuIn5", "space_group": "P-62m", "share_of_atoms": 0.675, "formation_energy_eV_per_atom": -0.573, "structure_is_by_analogy": true}, {"formula": "YRuIn5", "space_group": "P4/mmm", "share_of_atoms": 0.175, "formation_energy_eV_per_atom": -0.4, "structure_is_from": "Alexandria"}, {"formula": "Ru", "share_of_atoms": 0.15}], "energy_above_that_mixture_meV_per_atom": 29}, "notes_on_the_results": {"notes": ["No lower state came from starting with parallel or opposed spins."]}, "run_times": {"relaxation_and_ground_state": ["The learned potential PET-MAD, first guess at the structure, which DFT may not use (8 atoms): 15 s on 4 vCPUs (Intel Xeon).", "r²SCAN single point, 7 runs (8 atoms): from 8 s (192 k-points, light settings) to 25 s (192 k-points, spin-polarised, light settings) on 4 vCPUs (AMD EPYC), summing to 2.0 min.", "r²SCAN single point, 4 runs (16 atoms, 96 k-points, spin-polarised, light settings): 11 to 18 s each on 16 vCPUs (AMD EPYC), summing to 62 s.", "r²SCAN relaxation (8 atoms, 240 k-points, 7 steps): 13 s on 16 vCPUs (AMD EPYC).", "r²SCAN single point with band energies (8 atoms, 240 k-points, bands at 242 k-points): 12 s on 16 vCPUs (AMD EPYC).", "Together these used 32 vCPU-minutes."]}}